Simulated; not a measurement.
{"formula": "RhGeTe", "space_group": "P2_1/c", "property": "band gap", "method": {"name": "HSE06, without phonons or spin–orbit coupling, but for the values that name the coupling", "program": "dft", "known_error": "In our tests on 13 compounds of Ru, Rh or Os without moments, to which it gave under 2.3 eV, HSE06's gap was always wider than the measured one, by 0.35 eV on average."}, "notes": ["HSE06's band edges were sought on its k-mesh, at points where the ground state's bands lie at or near their edges, and where its own levels pointed to a narrower gap. So a place that symmetry doesn't fix is usually taken from those bands, and is only rough.", "The change that spin–orbit coupling makes to the gap is from HSE06 made self-consistent with it.", "Coordinates of k are in the reciprocal axes of the conventional cell."], "structure": {"cell": {"a": 6.464, "b": 6.384, "c": 6.496, "beta": 115.8}, "sites": [["Rh", "4e", 0.2196, 0.0082, 0.2111], ["Ge", "4e", 0.1458, 0.149, 0.8343], ["Te", "4e", 0.3397, 0.6226, 0.1407]], "relaxed_in": "r²SCAN", "starting_structure": "a calculated one from the Alexandria database"}, "values": {"band_gap_eV": 0.69, "gap_type": "indirect", "valence_top_at": "near k = (0.12, 0, 0.35)", "conduction_bottom_at": "zone-boundary point k = (0.5, 0.5, −0.5)", "least_direct_gap_eV": 1.01, "least_direct_gap_at": "near k = (0.42, 0.46, −0.54)", "band_gap_with_spin_orbit_eV": 0.66, "least_direct_gap_with_spin_orbit_eV": 1.01}, "ground_state": {"method": "r²SCAN", "program": "dft", "energy_above_hull_meV_per_atom": 0, "band_gap_eV": 0.39, "band_gap_with_spin_orbit_eV": 0.36, "magnetic_order": "none"}, "run_times": {"this_property": ["HSE06 single point with band energies, 3 runs (12 atoms): from 16 s (20 k-points, bands at 3 k-points) to 33 s (72 k-points, bands at 7 k-points) on 16 vCPUs (AMD EPYC), summing to 72 s.", "HSE06 single point (12 atoms, 72 k-points): 29 s on 16 vCPUs (AMD EPYC).", "HSE06+SOC single point with band energies (12 atoms, 20 k-points, bands at 3 k-points): 77 s on 32 vCPUs (AMD EPYC).", "Together these used 68 vCPU-minutes."]}}